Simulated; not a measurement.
{"formula": "BaMg4AuZn2", "space_group": "R-3m", "property": "Bader charges", "method": {"name": "r²SCAN, with Bader's analysis of the density", "program": "our DFT code", "known_error": "In our tests on over 100 crystals, our DFT code's and VASP's mean charges of an element differed by 0.01 e in the median, and by about 0.3 e at most, in perchlorates, where our DFT code's match a calculation with all the electrons."}, "notes": ["Sites are numbered by element in the order of the structure's list, and are given only where an element's atoms differ by 0.05 e or more.", "A Bader charge is not an oxidation state: in a salt it's usually smaller, and in an alloy it also counts how the atoms share the space.", "Our own script averages the atoms' charges, and gives any maximum of the density on a bond between two like atoms of a non-metal or metalloid to those atoms.", "Electrons between the atoms, as in an electride, count as an atom's unless the density has a maximum there.", "The values leave out spin–orbit coupling."], "structure": {"cell": {"a": 4.67, "c": 30.712}, "sites": [["Ba", "3a", 0, 0, 0], ["Mg", "6c", 0, 0, 0.1385], ["Mg", "6c", 0, 0, 0.4146], ["Au", "3b", 0, 0, 0.5], ["Zn", "6c", 0, 0, 0.245]], "relaxed_in": "r²SCAN", "starting_structure": "a calculated one from the Alexandria database"}, "values": {"mean_charges_e": {"Ba": 1.1, "Mg": 1.27, "Au": -2.89, "Zn": -1.64}, "charges_of_unlike_sites_e": {"Mg1": 1.49, "Mg2": 1.05}, "mean_basin_volumes_Å3": {"Ba": 33.6, "Mg": 10.7, "Au": 41.6, "Zn": 37.7}}, "ground_state": {"method": "r²SCAN", "program": "our DFT code", "energy_above_hull_meV_per_atom": 107, "magnetic_order": "none"}, "run_times": {"this_property": ["Our DFT code, r²SCAN single point with Bader charges (8 atoms, 578 k-points): 52 s on 4 vCPUs (Intel Xeon)."]}}